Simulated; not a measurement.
{"material": "amorphous SiO₂/largely crystalline HfO₂ with an oxide layer of Tc, at 10.9×10¹⁴ cations/cm²", "family": "thinner and thicker dipole layers between amorphous silica and largely crystalline hafnia", "design": {"dopant": "Tc", "codopant": null, "share": 50, "cations": 12}, "added_cations_1e14_per_cm2": {"Tc": 10.88}, "method": "Learned potentials made this structure. NEP89 quenched the two films, and PET-MAD relaxed them, and then, with every mass set to 25 u, melted the middle of the stack at 5000 K, held it at 3200 K for 4.5 ps, cooled it to 1400 K in 9 ps and then to 100 K, and relaxed it. r²SCAN at 500 eV (PAW, Γ point, dipole correction) then relaxed it for up to 12 steps, towards 0.12 eV/Å. Atoms tagged 0 stayed where the potentials put them, and those tagged 2 moved as one body. The undoped stacks' and crystalline oxides' values were calculated beforehand in the DFT code, with the same PAW files. A threshold shift is the vacuum step of a blank, which is the same stack with a layer of HfO₂, less this stack's. In trials with Tc alone, at eight cations a cell, no chain of bonds joined the silica to the hafnia in 8 of 11 cells. The shift of such a cell is that of two separate faces with the oxide between them, and not of a bonded gate stack. The blank's layer has as many cations as this one. What HSE06 adds to the blank is taken from a blank with eight. No cell was tested for whether bonds still join the silica to the hafnia.", "check_against_measurements": "At this dose the method failed its check. With La, Al and Y, mean shifts from the blank were 0.37 V off, where predicting no shift gives 0.29, though the three came out in the measured order. From the stack with no layer, which wasn't the check's zero, they were 0.20 V off. The measured values were interpolated or scaled from other doses, and the other elements and quantities are unchecked at this one. No measured shift was compared for Tc.", "limits": "There is no silicon channel, gate metal or fixed charge, and the layer was put at the interface by hand. The potentials have no explicit long-range electrostatics. PET-MAD's energies favour large dipoles more than r²SCAN's do, so it probably exaggerates differences between layers. The slab's free faces can set its gap. The melt's height is fixed by an assumed volume for each oxide, which the added thickness mostly repeats.", "note": "This is one small glass. Its step scatters from glass to glass by 0.6 to 1.2 V, depending on the layer, so only the mean of many is a prediction. A state's shares are as the DFT code divides it among the atoms, and another division would give other shares.", "zero_of_the_shifts": "The blank only adds HfO₂ to HfO₂, which should shift nothing, yet its vacuum step lies 0.41 ± 0.05 V from that of the stack with no layer, for an unknown cause. So the zero of these shifts is unsure by about that much, and those from the blank were mostly more negative than the measured ones.", "left_out_of_the_mean_because": "the gap was under 0.2 eV", "r2SCAN": {"vacuum_step_hafnia_less_silica_eV": -1.966, "slab_gap_eV": 0.025, "highest_filled_state_shares": {"O": 0.53, "Si": 0.0, "Hf": 0.02, "Tc": 0.45}, "lowest_empty_state_shares": {"O": 0.93, "Si": 0.0, "Hf": 0.0, "Tc": 0.07}, "threshold_shift_V": 1.266, "largest_force_left_eV_per_angstrom": 1.992, "dopants": {"Tc": {"effective_coordination_number": 3.84, "oxygen_bond_angstrom": 1.732, "share_of_its_oxygens_on_Si": 0.0, "share_of_its_oxygens_on_Hf": 0.23}}, "Si_O_Si_bridges": 48, "oxygens_on_one_Si": 0, "O_O_bonds": 1}, "structure_from_the_learned_potentials": {"cell_angstrom": [10.5, 10.5, 36.0], "elements": "O O O O O O Si Si O Si Si O Si Si O O O Si O O O O O Si O Si O O O O O O Si O O Si Si Si O Si O O O O Si O O O Si O O Si Si Si O Si O O O Si O Si O O O Si O O O Si O O O Hf O Hf O O Hf O O O O O Hf Hf O O O O O O Hf O Hf O O O O Hf O O O O O O Hf Hf Hf Hf O O Hf O O O Hf Hf O O O Hf O O O Hf Hf Hf O Hf O O O Hf Hf O O Hf O O O O O Hf O O O O O O O O O O Tc O O O Tc O O O O O Tc O O Tc O Tc O O O Tc O O Tc Tc O O O O O O O Tc O Tc O O O O O O O O Tc Tc", "tags": "010010110101110000001111100001100101110110010101000011100010001111111111211221122212122212112112111122211112121122222122212122222121121112112111111111111111111111111111111111111111111111111111111111", "positions_angstrom": [[6.141, 8.973, 7.691], [8.031, 4.984, 13.082], [9.391, 1.949, 9.451], [10.166, 5.298, 6.645], [0.851, 7.664, 10.235], [6.963, 2.756, 8.803], [8.329, 3.194, 9.553], [0.86, 10.001, 13.27], [1.742, 6.793, 5.873], [4.512, 8.746, 10.85], [8.683, 5.002, 7.251], [8.903, 0.385, 11.518], [8.632, 3.583, 12.489], [3.618, 9.876, 13.445], [5.403, 3.307, 6.845], [3.148, 7.397, 8.049], [1.824, 9.548, 8.374], [3.17, 6.574, 6.645], [3.683, 3.306, 8.823], [4.172, 9.455, 9.44], [5.945, 9.187, 11.496], [8.388, 2.218, 13.355], [9.178, 6.894, 11.645], [3.351, 3.543, 10.373], [4.483, 7.144, 10.601], [0.199, 6.823, 6.395], [8.494, 9.266, 6.967], [4.538, 7.1, 5.916], [6.724, 8.22, 5.396], [3.343, 2.087, 11.066], [10.19, 3.761, 12.105], [7.877, 6.436, 7.03], [0.592, 8.653, 8.961], [1.876, 4.213, 10.576], [10.077, 9.801, 9.444], [9.037, 0.418, 9.92], [0.271, 7.263, 11.704], [6.39, 9.02, 13.067], [7.638, 0.006, 9.205], [7.75, 6.366, 12.23], [5.017, 9.212, 13.975], [3.407, 5.007, 6.896], [8.854, 4.558, 8.824], [1.074, 5.966, 12.331], [5.357, 8.448, 6.334], [9.982, 1.527, 21.272], [4.016, 9.436, 6.676], [3.715, 1.016, 13.393], [8.147, 7.855, 6.185], [7.968, 3.675, 6.565], [6.979, 1.038, 6.858], [7.304, 10.127, 7.678], [2.613, 1.813, 12.487], [5.296, 5.77, 10.327], [7.411, 10.188, 13.524], [4.506, 4.257, 7.812], [0.11, 7.644, 7.797], [5.345, 5.358, 8.725], [7.067, 7.528, 13.169], [3.329, 9.028, 8.124], [9.567, 7.525, 5.417], [6.842, 2.643, 7.193], [7.878, 3.384, 11.074], [9.99, 0.112, 13.919], [9.513, 8.429, 23.363], [8.666, 0.622, 13.103], [4.48, 4.54, 11.015], [3.411, 9.212, 11.953], [6.764, 6.005, 10.978], [1.183, 4.353, 12.046], [0.433, 8.603, 12.589], [1.374, 0.752, 12.323], [10.332, 3.564, 30.603], [3.375, 9.319, 25.25], [10.38, 5.288, 26.825], [10.33, 10.255, 29.077], [5.08, 9.136, 28.79], [6.984, 5.212, 26.897], [5.01, 6.749, 26.514], [5.079, 6.414, 28.591], [5.081, 3.885, 28.781], [6.828, 3.565, 30.6], [3.361, 2.572, 26.771], [8.58, 9.14, 28.784], [5.083, 1.42, 26.5], [6.83, 5.003, 29.071], [10.332, 6.371, 30.542], [10.328, 1.121, 30.554], [5.062, 2.826, 24.914], [1.579, 9.135, 28.785], [1.788, 5.488, 24.7], [4.979, 8.045, 24.967], [1.579, 7.662, 30.174], [5.106, 0.077, 25.025], [3.403, 4.026, 25.327], [8.581, 3.89, 28.788], [8.485, 10.155, 25.149], [3.206, 5.305, 26.905], [3.571, 9.562, 23.083], [6.66, 9.243, 25.262], [5.088, 1.164, 28.593], [8.58, 6.417, 28.588], [3.327, 8.811, 30.604], [6.785, 0.024, 26.964], [6.592, 4.273, 23.107], [3.25, 7.832, 26.768], [6.75, 3.952, 25.272], [1.58, 2.416, 30.179], [8.469, 6.681, 26.491], [5.079, 7.664, 30.177], [9.928, 3.641, 23.04], [8.752, 5.372, 24.772], [10.332, 5.001, 29.071], [3.33, 6.368, 30.546], [1.584, 6.412, 28.588], [10.328, 8.812, 30.601], [3.33, 10.249, 29.076], [0.056, 9.515, 24.899], [6.829, 6.371, 30.545], [6.83, 8.813, 30.603], [8.581, 1.169, 28.593], [1.601, 1.479, 26.509], [1.582, 3.882, 28.784], [0.04, 6.17, 22.881], [3.331, 3.562, 30.601], [3.331, 5.001, 29.071], [8.579, 7.667, 30.173], [5.082, 2.417, 30.175], [3.332, 1.12, 30.546], [8.557, 1.246, 26.47], [1.576, 1.162, 28.596], [1.66, 8.18, 24.861], [6.791, 7.853, 26.843], [6.83, 10.255, 29.078], [10.275, 3.896, 25.287], [10.412, 0.016, 26.833], [8.659, 4.881, 16.436], [8.58, 2.417, 30.18], [5.632, 1.396, 16.104], [10.254, 2.515, 26.734], [6.834, 1.122, 30.553], [3.625, 4.571, 23.143], [1.867, 4.192, 16.625], [1.524, 6.787, 26.388], [7.661, 1.694, 22.636], [3.36, 0.038, 26.959], [1.256, 2.612, 19.538], [10.024, 0.307, 18.774], [7.298, 5.677, 18.766], [6.842, 2.512, 26.708], [1.782, 0.198, 24.984], [9.926, 2.881, 17.593], [6.067, 8.036, 20.241], [4.989, 2.746, 21.438], [9.766, 9.177, 17.978], [7.674, 7.451, 24.656], [5.249, 5.395, 20.965], [0.849, 9.734, 22.594], [10.211, 2.044, 19.453], [8.095, 9.98, 20.82], [2.58, 10.024, 20.443], [1.615, 4.494, 21.581], [8.739, 8.165, 18.893], [6.579, 9.221, 22.966], [6.143, 7.038, 18.681], [2.562, 7.034, 22.135], [8.846, 3.212, 19.673], [6.078, 1.741, 17.689], [2.101, 3.315, 12.972], [1.765, 5.693, 22.74], [4.651, 6.338, 18.42], [5.115, 5.291, 25.183], [0.105, 3.091, 14.833], [8.653, 4.505, 18.073], [0.755, 8.417, 17.821], [7.927, 6.541, 21.971], [8.837, 6.804, 23.335], [5.114, 4.234, 22.173], [3.74, 8.941, 17.284], [6.944, 0.42, 18.338], [6.436, 7.982, 17.339], [9.104, 9.388, 16.45], [2.175, 9.616, 14.197], [10.152, 0.975, 23.928], [1.652, 1.44, 16.411], [2.371, 10.366, 22.082], [10.138, 7.817, 26.218], [9.306, 2.011, 22.84], [1.58, 3.016, 25.042], [3.291, 7.936, 16.801], [2.396, 1.546, 22.298], [9.923, 5.382, 18.739], [4.686, 2.014, 18.6], [8.522, 2.755, 24.92], [7.114, 3.208, 17.742], [5.465, 0.223, 20.93], [0.824, 2.906, 16.336], [6.554, 9.506, 21.264]]}, "structure_after_r2SCAN": {"cell_angstrom": [10.5, 10.5, 36.0], "elements": "O O O O O O Si Si O Si Si O Si Si O O O Si O O O O O Si O Si O O O O O O Si O O Si Si Si O Si O O O O Si O O O Si O O Si Si Si O Si O O O Si O Si O O O Si O O O Si O O O Hf O Hf O O Hf O O O O O Hf Hf O O O O O O Hf O Hf O O O O Hf O O O O O O Hf Hf Hf Hf O O Hf O O O Hf Hf O O O Hf O O O Hf Hf Hf O Hf O O O Hf Hf O O Hf O O O O O Hf O O O O O O O O O O Tc O O O Tc O O O O O Tc O O Tc O Tc O O O Tc O O Tc Tc O O O O O O O Tc O Tc O O O O O O O O Tc Tc", "tags": "010010110101110000001111100001100101110110010101000011100010001111111111211221122212122212112112111122211112121122222122212122222121121112112111111111111111111111111111111111111111111111111111111111", "positions_angstrom": [[6.141, 8.973, 7.691], [8.003, 5.004, 13.059], [9.391, 1.949, 9.451], [10.166, 5.298, 6.645], [0.852, 7.67, 10.24], [6.963, 2.756, 8.803], [8.33, 3.192, 9.549], [0.858, 10.011, 13.289], [1.742, 6.793, 5.873], [4.503, 8.746, 10.846], [8.683, 5.002, 7.251], [8.92, 0.387, 11.518], [8.628, 3.605, 12.483], [3.614, 9.896, 13.431], [5.403, 3.307, 6.845], [3.148, 7.397, 8.049], [1.824, 9.548, 8.374], [3.17, 6.574, 6.645], [3.683, 3.306, 8.823], [4.172, 9.455, 9.44], [5.932, 9.206, 11.484], [8.453, 2.24, 13.369], [9.175, 6.924, 11.651], [3.349, 3.559, 10.372], [4.475, 7.144, 10.612], [0.199, 6.823, 6.395], [8.494, 9.266, 6.967], [4.538, 7.1, 5.916], [6.724, 8.22, 5.396], [3.296, 2.115, 11.084], [10.181, 3.798, 12.092], [7.877, 6.436, 7.03], [0.592, 8.653, 8.961], [1.885, 4.247, 10.586], [10.077, 9.801, 9.444], [9.038, 0.418, 9.918], [0.268, 7.281, 11.707], [6.387, 9.047, 13.048], [7.638, 0.006, 9.205], [7.743, 6.392, 12.215], [5.017, 9.24, 13.963], [3.407, 5.007, 6.896], [8.854, 4.558, 8.824], [1.07, 5.989, 12.343], [5.357, 8.448, 6.334], [10.304, 2.454, 21.508], [4.016, 9.436, 6.676], [3.71, 1.038, 13.389], [8.147, 7.855, 6.185], [7.968, 3.675, 6.565], [6.979, 1.038, 6.858], [7.304, 10.127, 7.678], [2.589, 1.842, 12.51], [5.295, 5.775, 10.324], [7.399, 10.224, 13.5], [4.506, 4.257, 7.812], [0.11, 7.644, 7.797], [5.345, 5.358, 8.725], [7.061, 7.555, 13.156], [3.329, 9.028, 8.124], [9.567, 7.525, 5.417], [6.842, 2.643, 7.193], [7.881, 3.375, 11.072], [9.979, 0.098, 13.94], [9.485, 9.101, 24.021], [8.68, 0.636, 13.098], [4.489, 4.54, 11.014], [3.403, 9.225, 11.947], [6.764, 6.03, 10.961], [1.174, 4.38, 12.044], [0.448, 8.613, 12.598], [1.357, 0.777, 12.358], [10.142, 4.198, 31.246], [3.18, 9.909, 25.845], [10.179, 5.922, 27.5], [10.14, 10.889, 29.72], [4.891, 9.77, 29.433], [6.812, 5.847, 27.495], [4.849, 7.372, 27.133], [4.89, 7.048, 29.234], [4.891, 4.519, 29.424], [6.638, 4.199, 31.243], [3.195, 3.192, 27.44], [8.39, 9.774, 29.427], [4.893, 2.029, 27.144], [6.64, 5.637, 29.714], [10.143, 7.005, 31.185], [10.138, 1.755, 31.197], [4.888, 3.43, 25.581], [1.389, 9.769, 29.428], [1.419, 6.032, 25.32], [4.856, 8.686, 25.623], [1.39, 8.296, 30.817], [4.934, 0.696, 25.665], [3.214, 4.61, 25.975], [8.391, 4.524, 29.431], [8.322, 10.94, 25.749], [2.992, 5.921, 27.516], [3.43, 10.104, 23.723], [6.516, 9.905, 25.93], [4.898, 1.798, 29.236], [8.39, 7.051, 29.231], [3.137, 9.445, 31.248], [6.616, 0.669, 27.608], [6.328, 4.893, 23.728], [3.086, 8.436, 27.371], [6.561, 4.55, 25.901], [1.39, 3.05, 30.822], [8.305, 7.308, 27.127], [4.89, 8.298, 30.82], [10.22, 4.205, 23.727], [8.712, 6.083, 25.328], [10.142, 5.635, 29.714], [3.141, 7.002, 31.189], [1.395, 7.046, 29.231], [10.139, 9.446, 31.244], [3.14, 10.883, 29.719], [-0.168, 10.114, 25.664], [6.64, 7.005, 31.188], [6.641, 9.447, 31.246], [8.391, 1.804, 29.236], [1.439, 2.069, 27.151], [1.392, 4.517, 29.427], [-0.15, 6.844, 23.219], [3.142, 4.196, 31.244], [3.141, 5.635, 29.714], [8.39, 8.301, 30.816], [4.892, 3.051, 30.818], [3.143, 1.754, 31.189], [8.373, 1.979, 27.115], [1.386, 1.797, 29.239], [1.444, 8.771, 25.521], [6.64, 8.49, 27.494], [6.641, 10.889, 29.721], [10.168, 4.541, 25.934], [10.211, 0.647, 27.51], [8.07, 5.521, 16.863], [8.391, 3.051, 30.823], [6.212, 2.127, 16.656], [10.113, 3.144, 27.385], [6.645, 1.756, 31.196], [3.344, 5.042, 23.765], [1.803, 4.525, 16.705], [1.347, 7.387, 27.029], [7.898, 2.928, 22.812], [3.156, 0.65, 27.57], [1.416, 3.436, 19.522], [9.72, 1.242, 19.164], [7.198, 6.592, 19.33], [6.641, 3.156, 27.371], [1.517, 0.779, 25.599], [9.795, 3.684, 17.786], [6.065, 9.146, 20.768], [4.808, 4.005, 21.572], [9.259, 10.21, 18.313], [7.58, 8.151, 25.31], [4.966, 6.62, 22.068], [0.874, 10.208, 22.614], [10.336, 3.015, 19.602], [8.14, 10.934, 21.662], [3.016, 10.451, 20.921], [1.542, 5.243, 21.925], [8.273, 9.155, 19.269], [6.504, 9.934, 23.583], [6.225, 8.148, 19.183], [2.471, 7.556, 23.034], [9.172, 4.336, 20.021], [6.095, 2.462, 18.303], [2.053, 3.335, 13.008], [1.509, 6.208, 23.296], [4.707, 7.393, 19.165], [4.913, 5.909, 25.796], [-0.376, 4.413, 14.997], [8.421, 5.441, 18.497], [0.171, 9.412, 17.957], [7.71, 7.255, 22.654], [8.716, 7.508, 23.949], [4.877, 5.126, 22.798], [3.431, 9.937, 18.406], [6.755, 1.133, 19.188], [6.266, 8.795, 17.665], [8.47, 10.495, 16.884], [2.184, 9.638, 14.203], [10.0, 1.454, 24.1], [0.854, 2.033, 15.949], [2.437, 10.833, 22.464], [9.962, 8.47, 26.958], [9.569, 2.73, 23.074], [1.436, 3.563, 25.712], [3.025, 8.83, 18.396], [2.428, 2.015, 22.669], [9.774, 6.414, 18.666], [4.475, 2.707, 18.707], [8.378, 3.483, 25.608], [7.028, 3.932, 18.691], [5.56, 1.284, 21.842], [0.431, 3.64, 16.297], [6.56, 10.455, 21.954]]}, "run_times": ["melt and quench of 2 cells with the learned potential PET-MAD, 64 runs (198 atoms): 2,517 to 8,341 s each on 4 vCPUs (AMD EPYC, Intel Xeon).", "r²SCAN relaxation, 91 runs (198 atoms): 390 to 1,770 s each on 16 vCPUs (AMD EPYC, Intel Xeon).", "HSE06 single point (198 atoms): 1,706 s on 16 vCPUs (AMD EPYC).", "r²SCAN relaxation, 2 runs (198 atoms): 1,779 to 1,845 s each on 16 vCPUs (AMD EPYC, Intel Xeon)."]}